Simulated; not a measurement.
{"material": "amorphous Zr₆₇Cu₃₃", "nominal_atomic_percent": {"Cu": 33.0, "Zr": 67.0}, "how_its_cells_were_made": "The learned potential PET-MAD-S 1.6 cooled 6 melts of about 100 atoms (starting temperature 1700 to 1900 K) at 14 to 15 K/ps, with its pressure corrected to DFT's, to 45% of their starting temperature, and then to 300 K in a few ps. VASP, in r²SCAN at one k-point, without spin, then relaxed each glass's atoms and volume at 0 K. So fast a quench leaves more disorder than a real glass has, and the composition may really crystallise or unmix.", "cell": "Number 6 of 6. One cell's values scatter about the glass's.", "atoms_in_the_cell": {"Cu": 34, "Zr": 69}, "structure": {"method": "A learned potential's quench, relaxed in r²SCAN by VASP.", "cubic_cell_side_angstrom": 12.598, "positions_angstrom": {"Cu": [[1.27, 7.79, 11.25], [6.64, 3.32, 9.81], [5.37, 9.56, 4.07], [10.38, 7.46, 6.86], [7.92, 10.1, 7.68], [8.62, 8.06, 10.68], [2.2, 11.04, 7.0], [3.01, 8.93, 5.84], [8.35, 0.61, 6.25], [7.96, 4.56, 7.89], [9.28, 2.39, 7.65], [10.81, 4.45, 4.45], [8.83, 5.81, 5.74], [3.32, 7.88, 3.74], [6.67, 12.2, 8.11], [4.7, 7.28, 7.81], [11.4, 8.23, 11.07], [0.35, 9.6, 9.72], [12.48, 6.21, 6.18], [0.27, 0.44, 11.85], [5.84, 11.65, 12.53], [5.99, 1.68, 0.54], [9.13, 7.8, 2.24], [1.63, 2.28, 10.81], [10.23, 5.27, 1.75], [11.38, 11.39, 10.46], [3.02, 4.61, 1.06], [3.9, 2.24, 1.71], [7.63, 2.23, 2.48], [1.14, 6.64, 4.03], [11.81, 4.65, 9.89], [0.0, 1.67, 3.53], [9.79, 6.28, 9.11], [2.82, 6.45, 9.62]], "Zr": [[1.88, 12.0, 2.02], [6.83, 0.99, 10.72], [3.81, 1.78, 9.28], [10.79, 4.57, 7.28], [2.62, 1.72, 3.96], [4.31, 0.24, 6.72], [1.59, 4.13, 8.55], [4.37, 3.52, 11.44], [10.33, 2.57, 2.45], [10.98, 7.11, 4.21], [7.69, 7.3, 7.71], [1.35, 2.29, 0.94], [0.99, 9.2, 3.21], [5.38, 7.31, 5.33], [5.61, 7.21, 2.34], [9.78, 9.85, 12.55], [10.69, 9.96, 2.94], [11.99, 1.75, 9.23], [5.34, 12.56, 2.45], [5.79, 2.03, 4.4], [3.99, 9.89, 1.77], [10.09, 10.55, 5.97], [6.14, 4.73, 5.63], [7.43, 9.97, 2.34], [12.16, 11.61, 7.75], [8.26, 12.58, 0.94], [5.32, 9.85, 7.07], [0.35, 10.12, 12.54], [11.55, 3.18, 12.28], [10.18, 5.89, 11.76], [6.07, 9.09, 12.45], [6.7, 11.55, 5.24], [0.0, 6.95, 8.82], [2.5, 6.34, 6.48], [8.05, 5.38, 3.23], [1.25, 5.16, 11.69], [1.43, 1.23, 6.97], [7.89, 10.8, 10.48], [8.14, 8.45, 4.9], [5.83, 8.42, 9.79], [10.24, 9.29, 8.88], [7.23, 5.7, 10.48], [0.25, 8.98, 6.31], [9.44, 3.37, 9.98], [2.23, 7.24, 1.3], [4.79, 11.36, 9.78], [11.76, 7.57, 1.18], [8.24, 3.47, 0.04], [3.56, 0.38, 12.18], [0.13, 11.82, 4.67], [4.38, 6.47, 11.91], [3.52, 3.36, 6.37], [1.75, 11.98, 9.79], [6.53, 2.25, 7.4], [11.07, 1.41, 5.92], [8.62, 3.04, 5.09], [9.9, 0.74, 11.5], [3.48, 4.94, 3.68], [4.8, 4.89, 8.65], [0.79, 3.86, 5.28], [2.64, 8.89, 8.6], [0.28, 4.82, 2.24], [9.39, 12.51, 8.56], [3.27, 11.21, 4.48], [7.59, 6.67, 0.46], [3.21, 9.61, 11.46], [5.7, 4.11, 1.57], [11.46, 12.52, 1.51], [9.09, 12.55, 3.72]]}}, "density": {"method": "The volume that VASP's r²SCAN gave after the learned potential's quench.", "known_error": "Against 31 measured amorphous metals it was 3% high on average, and its root-mean-square error in a change was 9%.", "g_per_cm3": 7.02}, "resistivity": {"method": "Calculated by the Kubo–Greenwood formula, in r²SCAN without spin, by our plane-wave PAW DFT code, at 500 eV on a shifted 3×3×3 mesh. The formula's delta function is broadened to a half-width of 0.1 eV at 1/e of its height. The conductivity is averaged over the axes. The structure is VASP's relaxed one, with no thermal motion, so the temperature enters only by the Fermi function. Spin–orbit coupling, localisation beyond the cell, and a real sample's impurities, voids and surfaces are left out.", "known_error": "It narrowly missed our bar on 93 measured amorphous metals with under 40% of Mn, Fe and Co. It was about 10% low on average, and the root-mean-square error of the logarithm was 26% (32% among films), against 53% for one constant. By a split made afterwards, the 71 that are based on transition metals give 21% against 28%, with 83% of clearly different pairs in the right order, where our bar is 85%. All ten that measure over 300 µΩ cm came out at 0.4 to 0.7 of that. Only one of the 93 held nitrogen, and none was a boride or phosphide of an early transition metal.", "cautions": ["Some of these results are doubtful; see the notes after them."], "at_300_k_microohm_cm": 167.0, "at_other_broadenings_microohm_cm": {"0.05 eV": 175.0, "0.2 eV": 161.0, "0.4 eV": 155.0}, "notes_on_the_results": {"cautions": ["In this cell, the program found no broadening at which the conductivity is level at 300 K.", "Among the checked alloys that were calculated at 100 to 200 µΩ cm, one constant did as well as this method (22%), so a small difference from another such alloy may not be real."]}}, "density_of_states": {"method": "Our sums over the same levels, in r²SCAN without spin, by our plane-wave PAW DFT code, each broadened by exp(−x²/s²) with s = 0.15 eV, and counting both spins.", "known_error": "It wasn't checked against measurements. A measured Sommerfeld coefficient is larger than the bare one, by the electrons' coupling to vibrations and spins.", "at_the_fermi_level_per_ev_and_atom": 0.95}, "run_times": ["r²SCAN ground state and Kubo–Greenwood sums in our DFT code (103 atoms): 398 s on 16 vCPUs (AMD EPYC)."]}